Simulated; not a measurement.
{"formula": "Fe2NiIr5", "space_group": "I4/mmm", "property": "altermagnetism and spin splitting", "method": {"name": "r²SCAN", "program": "dft", "known_error": "Its classing of a given order agreed with a second analysis for all 137 antiferromagnets in our tests, so it is as sure as the calculated order and structure."}, "notes": ["The values leave out spin–orbit coupling.", "The remaining notes are on the crystal's structure and ground state.", "r²SCAN puts the magnetic metals Cr, Fe and Co too low in energy beside many of their compounds, so one that has been made can seem unstable, most of all where that element is among its competing phases.", "r²SCAN can give a metal moments that are too large, or that the real one lacks, and can choose the wrong order."], "structure": {"cell": {"a": 5.381, "c": 7.392}, "sites": [["Fe", "4c", 0, 0.5, 0], ["Ni", "2a", 0, 0, 0], ["Ir", "2b", 0, 0, 0.5], ["Ir", "8f", 0.25, 0.25, 0.25]], "relaxed_in": "r²SCAN", "starting_structure": "a calculated one from the Alexandria database"}, "values": {"is_altermagnet": false, "largest_spin_moment_within_a_sphere_μB": 3.22, "best_other_order_less_best_altermagnet_meV_per_magnetic_atom": -284}, "ground_state": {"method": "r²SCAN", "program": "dft", "energy_above_hull_meV_per_atom": 42, "magnetic_order": "antiferromagnetic"}, "notes_on_the_results": {"notes": ["In the calculated order, spins are parallel out to 3.70 Å, and opposed in all of the Fe–Fe pairs at 3.80 Å and in all at 5.30 Å. The real crystal's pattern can be another.", "It isn't an altermagnet, since a translation takes one spin's atoms to the other's, which makes the two spins' bands the same at every k-point. Of the orders that were searched, the best altermagnet lies 284 meV per Fe higher. That compares the best order of each sort on the structure and k-points of the search's rougher runs, and so leaves out what each gains by relaxing."]}}